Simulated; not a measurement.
{"formula": "Cd5GeBr12", "space_group": "C2/m", "property": "relaxed structure and formation energy", "method": {"name": "r²SCAN+rVV10", "program": "dft", "known_error": "On layered crystals in our tests, it missed measured formation enthalpies by 0.08 eV per atom and volumes by 1.9% on average. Its competing phases and elements may have used any of our builds. Put on one zero, their energies agreed within 0.13 meV per atom in nine of ten, but about one magnetic run in fifty ended in another state."}, "notes": ["A learned potential took the relaxation's first steps, and DFT finished it. No distortion of lower symmetry was looked for, except any that an order of spins or orbitals brings, so the crystal may be unstable against one.", "The hull is built from a list of measured and predicted phases of these elements, in the same method. Most of those were relaxed by a learned potential and then loosely by DFT, which in a few left the potential's cell as it was.", "A label such as Cd1 counts that element's sites, in the structure's order.", "The formation energy is relative to hcp Cd, diamond Ge and solid Br₂.", "Our list of phases has no other structure of this formula, so none was compared.", "The gap of a halide in r²SCAN+rVV10 is typically 25 to 35% too narrow, by our tests."], "caution": "Some of these results are doubtful; see the notes after them.", "values": {"formation_energy_eV_per_atom": -0.963, "energy_above_hull_meV_per_atom": 5, "cohesive_energy_eV_per_atom": 2.55, "band_gap_eV": 2.84, "density_g_per_cm3": 5.1, "volume_Å3_per_atom": 28.84, "magnetic_order": "none", "dimensions_of_bonding": 2, "is_polar": false, "nearest_neighbours_Å": {"Cd–Br": 2.78, "Ge–Br": 2.81}, "neighbours": {"Cd1, Cd2 and Cd3": "6 Br at 2.78 Å [CdBr₆ octahedron]", "Ge": "6 Br at 2.81 Å [GeBr₆ octahedron]", "Br1 and Br4": "2 Cd at 2.78 Å and 1 Ge at 2.81 Å", "Br2 and Br3": "3 Cd at 2.78 Å"}, "shortest_distances_of_other_pairs_Å": {"Cd–Cd": 3.98, "Cd–Ge": 3.98}, "lowest_mixture_of_other_formulas": [{"formula": "CdBr2", "space_group": "P6_3mc", "share_of_atoms": 0.833, "formation_energy_eV_per_atom": -1.048, "structure_is_from": "the Materials Project"}, {"formula": "GeBr2", "space_group": "P2_1/c", "share_of_atoms": 0.167, "formation_energy_eV_per_atom": -0.563, "structure_is_from": "the Materials Project"}], "energy_above_that_mixture_meV_per_atom": 5}, "structure": {"cell": {"a": 6.901, "b": 11.954, "c": 12.793, "beta": 100.36}, "sites": [["Cd", "2a", 0, 0, 0], ["Cd", "4g", 0, 0.3334, 0], ["Cd", "4h", 0, 0.1666, 0.5], ["Ge", "2d", 0, 0.5, 0.5], ["Br", "4i", 0.205, 0, 0.6258], ["Br", "4i", 0.3748, 0, 0.1245], ["Br", "8j", 0.1253, 0.1666, 0.8757], ["Br", "8j", 0.2104, 0.3315, 0.6258]], "relaxed_in": "r²SCAN+rVV10", "before_relaxation": {"source": "a calculated one from the Alexandria database", "space_group": "C2/m", "cell": {"a": 7.031, "b": 12.207, "c": 13.734, "beta": 90.11}, "sites": [["Cd", "2a", 0, 0, 0], ["Cd", "4g", 0, 0.3333, 0], ["Cd", "4h", 0, 0.1666, 0.5], ["Ge", "2d", 0, 0.5, 0.5], ["Br", "4i", 0.1639, 0, 0.6153], ["Br", "4i", 0.334, 0, 0.1144], ["Br", "8j", 0.166, 0.1666, 0.8857], ["Br", "8j", 0.1683, 0.3319, 0.6153]]}}, "notes_on_the_results": {"notes": ["Through their 6 Br, Cd1 and Cd2 each share edges with 6 Cd. Through its 6 Br, Cd3 shares edges with 3 Cd and 3 Ge. Through its 6 Br, Ge shares edges with 6 Cd.", "The strongest bonds, judged by their lengths, form layers, and the shortest contact between those is Br–Br at 3.89 Å.", "No moments survive from a start with parallel spins.", "Whether the band gap is direct is left open, since the calculated cell is nearly 3 copies of a smaller one, whose bands it folds together."]}, "run_times": {"relaxation_and_ground_state": ["The learned potential PET-MAD, first guess at the structure, which DFT may not use (18 atoms): 14 s on 4 vCPUs (AMD EPYC).", "r²SCAN+rVV10 single point (18 atoms, 16 k-points, spin-polarised): 34 s on 4 vCPUs (Intel Xeon).", "r²SCAN+rVV10 relaxation, 3 runs (18 atoms): from 5 s (24 k-points, 2 steps) to 25 s (105 k-points, 2 steps) on 16 vCPUs (Intel Xeon), summing to 44 s.", "r²SCAN+rVV10 single point with band energies, 2 runs (18 atoms, 24 k-points): 11 s (bands at 22 k-points) and 20 s (bands at 56 k-points) on 16 vCPUs (Intel Xeon).", "Together these used 23 vCPU-minutes."]}}